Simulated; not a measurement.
{"formula": "AuZn2", "space_group": "I4/mmm", "property": "relaxed structure and formation energy", "method": {"name": "r²SCAN", "program": "our DFT code", "known_error": "On alloys and other crystals with few anions or none in our tests, it missed measured formation enthalpies by 0.05 eV per atom and volumes by 1.5% on average. Its competing phases and elements may have used any of our builds. Put on one zero, their energies agreed within 0.13 meV per atom in nine of ten, but about one magnetic run in fifty ended in another state."}, "notes": ["A learned potential took the relaxation's first steps, and DFT finished it. No distortion of lower symmetry was looked for, except any that an order of spins or orbitals brings, so the crystal may be unstable against one.", "The values with spin–orbit coupling rest on a further run, with no atom moved. All the others leave it out. In our tests on six compounds, our DFT code and VASP differed by 0.01 eV per atom on average in the coupling's effect on the formation energy.", "The hull is built from a list of measured and predicted phases of these elements, in the same method. Most of those were relaxed by a learned potential and then loosely by DFT, which in a few left the potential's cell as it was.", "In our tests the cohesive energies of 22 transition metals missed by 0.4 eV per atom on average, and a compound carries its elements' errors in proportion.", "The states at the Fermi level are averaged over about 0.1 eV.", "The formation energy is relative to fcc Au and hcp Zn."], "values": {"formation_energy_eV_per_atom": -0.175, "energy_above_hull_meV_per_atom": 22, "cohesive_energy_eV_per_atom": 2.3, "band_gap_eV": 0.0, "states_at_fermi_level_per_eV_per_atom": 0.24, "unenhanced_sommerfeld_coefficient_mJ_per_K2_per_mol_of_atoms": 0.56, "density_g_per_cm3": 11.88, "volume_Å3_per_atom": 15.27, "magnetic_order": "none", "formation_energy_with_spin_orbit_eV_per_atom": -0.187, "band_gap_with_spin_orbit_eV": 0.0, "states_at_fermi_level_with_spin_orbit_per_eV_per_atom": 0.25, "dimensions_of_bonding": 3, "is_polar": false, "nearest_neighbours_Å": {"Zn–Zn": 2.71, "Au–Zn": 2.72}, "neighbours": {"Au": "10 Zn (2 at 2.72 and 8 at 2.74 Å)", "Zn": "5 Zn (4 at 2.71 and 1 at 2.77 Å) and 5 Au (1 at 2.72 and 4 at 2.74 Å)"}, "shortest_distances_of_other_pairs_Å": {"Au–Au": 3.34}, "lowest_mixture_of_other_formulas": [{"formula": "Au2Zn3", "space_group": "Cmcm", "share_of_atoms": 0.556, "formation_energy_eV_per_atom": -0.211, "structure_is_from": "Alexandria"}, {"formula": "AuZn3", "space_group": "Pm-3n", "share_of_atoms": 0.444, "formation_energy_eV_per_atom": -0.18, "structure_is_from": "the Materials Project"}], "energy_above_that_mixture_meV_per_atom": 22}, "structure": {"cell": {"a": 3.339, "c": 8.217}, "sites": [["Au", "2a", 0, 0, 0], ["Zn", "4e", 0, 0, 0.3313]], "relaxed_in": "r²SCAN", "before_relaxation": {"source": "a calculated one, made by putting other elements into a structure from the Materials Project or the Crystallography Open Database and relaxing it with the learned potential PET-OMat", "space_group": "I4/mmm", "cell": {"a": 3.402, "c": 8.26}, "sites": [["Au", "2a", 0, 0, 0], ["Zn", "4e", 0, 0, 0.3313]]}}, "notes_on_the_results": {"notes": ["Another structure of this formula, one built by analogy with a form of Mg₂Au, in space group Pnma, lies 21 meV per atom below the crystal. That structure has a formation energy of −0.196 eV per atom and 15.4 Å³ per atom, and is listed with 12 atoms in its primitive cell. On its own mesh of k-points, that structure's gap is zero in r²SCAN.", "No lower state came from starting with parallel spins."]}, "run_times": {"relaxation_and_ground_state": ["The learned potential PET-MAD, first guess at the structure, which DFT may not use (3 atoms): 13 s on 4 vCPUs (Intel Xeon).", "Our DFT code, r²SCAN single point, 4 runs (3 atoms): from 4 s (200 k-points, spin-polarised) to 5 s (864 k-points, spin-polarised, light settings) on 4 vCPUs (Intel Xeon), summing to 18 s.", "Our DFT code, r²SCAN relaxation, 2 runs (3 atoms): 7 s (864 k-points, 5 steps) and 23 s (4,608 k-points, 7 steps) on 4 vCPUs (Intel Xeon).", "Our DFT code, r²SCAN single point with band energies (3 atoms, 972 k-points, bands at 387 k-points): 8 s on 4 vCPUs (Intel Xeon 6975P-C).", "Our DFT code, r²SCAN single point with density of states (3 atoms, 3,087 k-points): 7 s on 4 vCPUs (AMD EPYC 9R45).", "Our DFT code, r²SCAN+SOC single point with density of states (3 atoms, 3,087 k-points): 22 s on 4 vCPUs (Intel Xeon 6975P-C).", "Together these used 6.5 vCPU-minutes."]}}